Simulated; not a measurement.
{"formula": "ZnSe", "space_group": "R3m", "property": "band gap under pressure", "method": {"name": "r²SCAN, from cells of slightly less and more volume with the shape and atoms relaxed, at 0 K", "program": "dft", "known_error": "In our tests of r²SCAN on nine mostly stiff crystals without moments, the gap's dE/d ln V was on average 1.0 eV from the measured one and its dE/dP 7 meV per GPa, though a soft crystal's error per GPa can be many times that."}, "notes": ["The remaining notes are on the crystal's structure and ground state.", "The gap in r²SCAN is typically 20 to 30% too narrow, by our tests."], "values": {"gap_slope_with_pressure_meV_per_GPa": 65.9, "gap_slope_with_log_volume_eV": -4.29, "least_direct_gap_slope_with_log_volume_eV": -4.29, "hydrostatic_bulk_modulus_GPa": 65.1}, "measured": ["Measured on ZnSe (F-43m): bulk modulus 62.4 GPa.", "Measured on ZnSe (zincblende, F-43m): pressure slope of the gap 70 meV/GPa (direct gap)."], "structure": {"cell": {"a": 4.003, "c": 39.346}, "sites": [["Zn", "3a", 0, 0, 0], ["Zn", "3a", 0, 0, 0.1668], ["Zn", "3a", 0, 0, 0.4166], ["Zn", "3a", 0, 0, 0.5835], ["Se", "3a", 0, 0, 0.0624], ["Se", "3a", 0, 0, 0.2293], ["Se", "3a", 0, 0, 0.4791], ["Se", "3a", 0, 0, 0.6459]], "relaxed_in": "r²SCAN", "starting_structure": "a calculated one from the Alexandria database"}, "ground_state": {"method": "r²SCAN", "program": "dft", "energy_above_hull_meV_per_atom": 0, "band_gap_eV": 1.89, "magnetic_order": "none"}, "notes_on_the_results": {"notes": ["With 2% less and more volume (steps of 0.02 in ln V), and the shape and atoms relaxed, the pressure changes by +1.36 and −1.24 GPa, which is a bulk modulus of 65.1 GPa. Each 1% of volume changes a by 0.34% and c by 0.32%.", "The r²SCAN gap changes by +86 meV when squeezed and by −85 meV when stretched, so dE/d ln V is −4.29 eV and dE/dP is 65.9 meV per GPa.", "The gap stays direct, so the least direct gap has nearly the same slope."]}, "run_times": {"this_property": ["r²SCAN relaxation in a fixed cell, 5 runs (8 atoms, 256 k-points): from 7 s (1 step) to 11 s (4 steps) on 16 vCPUs (AMD EPYC), summing to 44 s.", "r²SCAN single point with band energies, 3 runs (8 atoms, 64 k-points): from 10 s (bands at 22 k-points) to 12 s (bands at 34 k-points) on 4 vCPUs (AMD EPYC), summing to 32 s.", "Together these used 14 vCPU-minutes."]}}